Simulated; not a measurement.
{"formula": "Hg2CdZnS4", "space_group": "I-42m", "property": "lattice thermal conductivity", "of": {"temperature_K": 600}, "method": {"name": "the phonons' Boltzmann equation with three-phonon, four-phonon and isotope scattering, and wave-like tunnelling between branches, on forces from r²SCAN", "program": "The DFT code, phono3py 4.13 and FourPhonon 1.3, with our own scripts for the force constants", "known_error": "In our tests near 300 K, some in PBEsol, crystals that were too anharmonic for this method or had imaginary modes came out at 0.3 to 4 times the measured value."}, "notes": ["Hg and Cd are ordered here on sites with like surroundings, over which a real sample may mix them at random. The conductivity is the ordered model's. Scattering by disorder is left out, so the disordered alloy's may be several times lower, above all where it mixes unlike masses.", "Wavevectors q are in the reciprocal axes of the conventional cell.", "The values leave out spin–orbit coupling."], "caution": "Some of these results are doubtful; see the notes after them.", "values": {"conductivity_W_per_m_K": null}, "structure": {"cell": {"a": 5.783, "c": 11.514}, "sites": [["Hg", "4d", 0, 0.5, 0.25], ["Cd", "2a", 0, 0, 0], ["Zn", "2b", 0, 0, 0.5], ["S", "8i", 0.2349, 0.2349, 0.3835]], "relaxed_in": "r²SCAN", "starting_structure": "a calculated one from the Alexandria database"}, "ground_state": {"method": "r²SCAN", "program": "dft", "energy_above_hull_meV_per_atom": 24, "magnetic_order": "none"}, "notes_on_the_results": {"notes": ["The conductivity isn't settled, since in displacements as large as thermal motion's at 600 K the cubic forces are 35.4% of the harmonic ones, and we trust force constants of the lattice at rest only up to 30%. The fitted force constants give no imaginary phonon.", "Its phonons' widths are on average 9.7% of their frequencies, where we trust this perturbation theory only up to 8%. Without four-phonon scattering, whose calculated rates are unsure once they are so high, the mean width would be 5.3%. The solution itself came to 0.61 W/(m K), as a mean over directions. That and the figures below may be far off, and count as no values. In our tests, crystals that were too anharmonic mostly came out at 0.4 to 0.9 times their measured conductivities, but CuI at 4 times. The force constants were fitted to the forces in 140 randomly displaced supercells, with Born charges found by perturbation theory with r²SCAN.", "By direction, the solution came to 0.71 W/(m K) in the plane of a and b, and 0.41 along c.", "The heat capacity is 1.69 MJ/(m³ K). In displacements as large as classical thermal motion's, the cubic forces are 35% of the harmonic ones. The strongest bonds set that figure, which says little of a loosely held atom. Over all the modes, most of which carry little heat, the phonons' widths are on average 9.7% of their frequencies, and would be 5.3% without four-phonon scattering. Four-phonon collisions make 46% of the scattering of those that carry the heat.", "Half of the heat is carried by phonons below 40 cm⁻¹, and nine tenths below 97, in a spectrum that reaches 308 and whose widest gap runs from 147 to 207. Half is carried by free paths of over 3.6 nm, in modes that hold 1.8% of the heat capacity. Half is carried by phonons that are faster than 1.5 km/s, and half by those that live longer than 2.2 ps. These medians follow whichever modes still carry the heat, so more scattering can raise them.", "By frequency, in steps of 20 cm⁻¹ from zero, the shares of the heat are 25, 25, 12, 19, 10, 0 and 5%, with 4% above 140. By branch, counted from the lowest at each wavevector, the first 6 carry 15, 20, 12, 3, 1 and 1%, and the other 18 together 47%.", "These are the 8 modes with the largest shares of the heat on this mesh of 1,210 wavevectors, each with its number of equivalent wavevectors, its frequency, speed and lifetime, and their joint share: branch 2 at q = (1/11, 0, 0), ×4, 11 cm⁻¹, 2.0 km/s, 59 ps, 6.8%; branch 3 at q = (0, 0, 1/5), ×2, 20 cm⁻¹, 3.5 km/s, 23 ps, 4.4%; branch 1 at q = (1/11, 0, 0), ×4, 9 cm⁻¹, 1.5 km/s, 55 ps, 3.6%; branch 2 at q = (2/11, 1/11, 1/5), ×16, 20 cm⁻¹, 2.0 km/s, 8.5 ps, 2.5%; branch 3 at q = (1/11, 0, 0), ×4, 18 cm⁻¹, 3.3 km/s, 7.0 ps, 2.2%; branch 1 at q = (1/11, 0, 1/5), ×8, 10 cm⁻¹, 1.2 km/s, 26 ps, 1.9%; branch 2 at q = (1/11, 1/11, 1/5), ×8, 13 cm⁻¹, 1.3 km/s, 19 ps, 1.5%; branch 1 at q = (1/11, 1/11, 0), ×4, 9 cm⁻¹, 1.1 km/s, 43 ps, 1.4%. The modes nearest Γ also stand for the longer waves that the mesh misses, so their shares, and those of the lowest frequencies, depend on the mesh. The four-phonon rates are sampled at random, so the lifetime and share of a mode that is scattered mostly that way can be far off.", "It would be 93% higher without four-phonon scattering, the same with one isotope of each element, and the same by relaxation times, which treat every collision as resisting the flow. The rise without four-phonon scattering is more than those collisions' share suggests, partly since it rests on modes with little other scattering, which are sampled coarsely. Tunnelling between modes gives 28% of it, or 0.17 W/(m K), which is left out of the shares of the heat above. Our own correction for the longest sound waves, which phono3py's mesh samples poorly, gives 8% of the conductivity. In grains of 100 nm, whose walls scatter every phonon, it is 0.55 W/(m K), or 90% as much. Of the heat in those grains, tunnelling aside, half is carried below 55 cm⁻¹ and nine tenths below 126, and the lowest three branches carry 40%. With the bulk crystal's tunnelling, the conductivity within such a grain is 0.64 W/(m K) along a, 0.64 along b and 0.36 along c. Tunnelling isn't calculated again for the mean values without four-phonon scattering, with one isotope of each element and in grains, but is held at 0.17 W/(m K).", "By the fitted force constants, the lowest optical mode at Γ is 32 cm⁻¹, moving the atoms mostly along c, with 95% of its kinetic energy on Hg; and the lowest mode of the waves that double the cell, at q = (1/2, 1/2, 0), is 22 cm⁻¹, moving the atoms mostly perpendicular to c, with 94% of its kinetic energy on Hg. Under 40 cm⁻¹ the fit can be off by tens of cm⁻¹, and can hide a weak instability.", "At 600 K its phonons are strongly damped. Heat then also shifts their frequencies, which is left out, and can change the value by a third or more.", "A separate calculation of its harmonic spectrum, by frozen waves, found no imaginary mode at its own wavevectors.", "The remaining notes are on the crystal's structure and ground state.", "Without spin–orbit coupling, a narrow gap in r²SCAN of a compound of Sb, Te, Hg or Tl can be too wide as well as too narrow."]}, "run_times": {"this_property": ["Drawing of randomly displaced supercells: 1 s on 4 vCPUs (AMD EPYC).", "r²SCAN single point, 80 runs: from 8 s (40 atoms, 2×2×2 k-mesh) to 25 s (40 atoms, 16 k-points) on 16 vCPUs (AMD EPYC), summing to 16 min.", "r²SCAN single point, 64 runs: from 14 s (24 atoms, 9 k-points) to 35 s (24 atoms, 18 k-points) on 4 vCPUs (AMD EPYC), summing to 25 min.", "r²SCAN DFPT permittivity and Born charges with their ground state (8 atoms, 200 k-points, further k-points of its own for the field's response): 29 s on 16 vCPUs (AMD EPYC).", "phono3py and FourPhonon, phonon Boltzmann transport with three-phonon scattering and randomly sampled four-phonon processes, after a fit of force constants to given forces (8 atoms, 1,210 three-phonon q-points): 3.1 min on 16 vCPUs (AMD EPYC).", "Together these used 6.9 vCPU-hours."]}}